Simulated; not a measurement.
{"formula": "KSnSb", "space_group": "P6_3mc", "property": "Seebeck coefficient against doping and temperature", "of": {"carriers": "holes"}, "method": {"name": "Boltzmann equation at a constant relaxation time, on r²SCAN's bands with spin–orbit coupling and without rVV10", "program": "The DFT code and BoltzTraP2 26.3.1", "known_error": "In our tests on 18 doped crystals with gaps under 1 eV in r²SCAN, it missed 76 measured coefficients by 24 μV/K in the median, and nine in ten by under 100. Our checks add no k-points between the lines that a note describes, so a value can occasionally be off by several times what they show, above all where many bands cross near an edge, as in a supercell."}, "notes": ["Each mass is that of one parabolic band with as many holes and the same conductivity or Seebeck coefficient. Those are of the holes alone, and count the undoped crystal's own among them.", "The values without an axis are for grains of all orientations side by side.", "While one sign of carrier conducts, the coefficient depends on how the relaxation time changes with energy, and not on its length. The second set of values has scattering in proportion to the density of states, which in doped crystals missed measurements by more, nearly always falling short, and sometimes had the wrong sign.", "Doping only moves the Fermi level in the static crystal's bands, which is crude at 10²¹ per cm³. Phonon drag and polarons are left out, and whether the crystal can be so doped or so heated isn't calculated.", "The remaining notes are on the crystal's structure and ground state.", "Without spin–orbit coupling, a narrow gap in r²SCAN+rVV10 of a compound of Sb, Te, Hg or Tl can be too wide as well as too narrow.", "With spin–orbit coupling a gap in r²SCAN+rVV10 is usually too narrow, so it needn't be nearer the real one than the gap without."], "caution": "Some of these results are doubtful; see the notes after them.", "values": {"net_doping_per_cm3": [1e+18, 1e+19, 1e+20, 1e+21], "seebeck_coefficient_microvolt_per_K": {"300 K": [356, 172, 65, null], "600 K": [347, 272, 119, null], "900 K": [-65, 236, 162, null]}, "seebeck_coefficient_with_scattering_by_density_of_states_microvolt_per_K": {"300 K": [314, 120, 27, null], "600 K": [362, 200, 59, null], "900 K": [176, 229, 93, null]}, "seebeck_coefficient_by_axis_microvolt_per_K": {"a": {"300 K": [356, 173, 73, null], "600 K": [169, 279, 134, null], "900 K": [-310, 110, 182, null]}, "c": {"300 K": [356, 171, 62, null], "600 K": [426, 269, 114, null], "900 K": [229, 299, 154, null]}}, "conductivity_over_relaxation_time_1e18_per_ohm_m_s": {"300 K": [0.096, 0.9, 6.9, null], "600 K": [0.095, 0.78, 6.5, null], "900 K": [0.49, 0.81, 6.0, null]}, "conductivity_over_relaxation_time_by_axis_1e18_per_ohm_m_s": {"a": {"300 K": [0.036, 0.34, 2.8, null], "600 K": [0.044, 0.3, 2.7, null], "900 K": [0.4, 0.4, 2.7, null]}, "c": {"300 K": [0.22, 2.0, 15, null], "600 K": [0.2, 1.7, 14, null], "900 K": [0.66, 1.6, 13, null]}}, "undoped_seebeck_coefficient_microvolt_per_K": {"300 K": -114, "600 K": -131, "900 K": -131}, "undoped_seebeck_coefficient_with_scattering_by_density_of_states_microvolt_per_K": {"300 K": 523, "600 K": 242, "900 K": 143}, "undoped_seebeck_coefficient_by_axis_microvolt_per_K": {"a": {"300 K": -654, "600 K": -437, "900 K": -353}, "c": {"300 K": 538, "600 K": 275, "900 K": 190}}, "undoped_conductivity_over_relaxation_time_1e18_per_ohm_m_s": {"300 K": 0.00016, "600 K": 0.054, "900 K": 0.49}, "undoped_conductivity_over_relaxation_time_by_axis_1e18_per_ohm_m_s": {"a": {"300 K": 0.00013, "600 K": 0.047, "900 K": 0.44}, "c": {"300 K": 0.00022, "600 K": 0.07, "900 K": 0.61}}, "undoped_carriers_of_each_sign_per_cm3": {"300 K": 790000000000000.0, "600 K": 3e+17, "900 K": 3.1e+18}, "fermi_level_below_the_valence_band_top_eV": {"300 K": [-0.05, 0.02, 0.17, null], "600 K": [-0.15, -0.03, 0.15, null], "900 K": [-0.19, -0.1, 0.12, null]}, "conductivity_mass_in_electron_masses": {"300 K": [0.29, 0.31, 0.41, null], "600 K": [0.35, 0.36, 0.43, null], "900 K": [0.41, 0.41, 0.47, null]}, "seebeck_mass_in_electron_masses": {"300 K": [0.34, 0.35, 0.48, null], "600 K": [0.4, 0.41, 0.48, null], "900 K": [0.45, 0.46, 0.5, null]}, "highest_power_factor_over_relaxation_time_1e10_W_per_m_K2_s": {"300 K": 3.1, "600 K": 9.3, "900 K": 16}, "doping_at_that_power_factor_per_cm3": {"300 K": 6e+19, "600 K": 9e+19, "900 K": 2e+20}, "seebeck_coefficient_at_that_power_factor_microvolt_per_K": {"300 K": 84, "600 K": 125, "900 K": 134}, "with_a_coefficient_of_at_least_100_microvolt_per_K": {"highest_power_factor_over_relaxation_time_1e10_W_per_m_K2_s": {"300 K": 3.0}, "doping_at_that_power_factor_per_cm3": {"300 K": 4e+19}, "seebeck_coefficient_at_that_power_factor_microvolt_per_K": {"300 K": 101}}, "gap_of_these_bands_eV": 0.5}, "structure": {"cell": {"a": 4.381, "c": 12.975}, "sites": [["K", "2b", "1/3", "2/3", 0], ["Sn", "2a", 0, 0, 0.2009], ["Sb", "2b", "1/3", "2/3", 0.3106]], "relaxed_in": "r²SCAN+rVV10", "starting_structure": "a measured one from the Crystallography Open Database"}, "ground_state": {"method": "r²SCAN+rVV10", "program": "dft", "energy_above_hull_meV_per_atom": 0, "magnetic_order": "none"}, "notes_on_the_results": {"notes": ["The undoped crystal's own electrons and holes change the coefficient by 10 μV/K or more up to 10¹⁸ per cm³ at 600 K and up to 10¹⁹ at 900 K, and the second set's often at heavier doping and lower temperature too. Those values, of which some even have their sign reversed, hang on the gap, and on giving electrons and holes the same relaxation time. r²SCAN usually makes a gap too narrow. HSE06 gives these bands a gap of 0.64 eV.", "The bands have a gap of 0.50 eV, against a gap of 0.62 eV without spin–orbit coupling.", "The sums count the calculated bands' states within 1.2 eV of the band edges, with BoltzTraP2's limit on the Fermi function's argument (fd._FD_XMAX) set to 60. For the second set, our script finds the mean squared velocity at each energy in bins of 0.005 meV, on up to eight randomly shifted k-meshes.", "BoltzTraP2 interpolated the bands from 362 k-points that symmetry leaves distinct, and misses further points near the edges by about 1 meV. The crystal's lattice planes lie up to 13.0 Å apart, so each k-point near a band edge was put on a line of 12 across the zone, at right angles to those planes. As a check, the sums were repeated with lines of half as many, and with a Fourier series that is smoother from one line to the next, each time with other random shifts. That changes the given tables of Seebeck coefficients and conductivities by 2% or less, with a coefficient's size taken as at least 86 μV/K and at most 500.", "The undoped values hang on the gap, and the coefficient above all on the assumption that electrons and holes have the same relaxation time. At 300, 600 and 900 K the two sets disagree even in its sign, so the bands alone don't settle it. At 300 K they hold only for a perfect crystal, since a real one's defects can outnumber so few carriers.", "A null Seebeck coefficient at one doping is where the Fermi level would lie over 0.5 eV beyond the gap, which wasn't calculated.", "The highest power factor is sought among the dopings of 10¹⁷ to 10²¹ per cm³ that give the coefficient the carriers' own sign, and leave the Fermi level within 0.5 eV of the gap. At 300 K its coefficient is under 100 μV/K in size, so the carriers' own conduction of heat would leave a poor thermoelectric."]}, "run_times": {"this_property": ["r²SCAN single point, 2 runs (6 atoms): 5 s (54 k-points) and 11 s (243 k-points) on 4 vCPUs (AMD EPYC).", "r²SCAN single point with band energies, 4 runs (6 atoms, 147 k-points): from 8 s (bands at 14 k-points) to 16 s (bands at 72 k-points) on 4 vCPUs (AMD EPYC), summing to 45 s.", "r²SCAN+SOC single point with band energies, 4 runs (6 atoms, 147 k-points): from 9 s (bands at 13 k-points) to 22 s (bands at 88 k-points) on 16 vCPUs (AMD EPYC), summing to 63 s.", "r²SCAN+SOC single point with band energies (6 atoms, 147 k-points, bands at 183 k-points): 4.9 min on 4 vCPUs (Intel Xeon).", "BoltzTraP2, band interpolation and Boltzmann transport, 3 runs (6 atoms, 16 bands): from 29 s (362 irreducible k-points) to 42 s (302 irreducible k-points) on 4 vCPUs (AMD EPYC), summing to 1.7 min.", "Together these used 47 vCPU-minutes."]}}